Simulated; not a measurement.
{"formula": "YInBr4", "space_group": "C2/m", "property": "Bader charges", "method": {"name": "r²SCAN+rVV10, with Bader's analysis of the density", "program": "our DFT code", "known_error": "In our tests on over 100 crystals, our DFT code's and VASP's mean charges of an element differed by 0.01 e in the median, and by about 0.3 e at most, in perchlorates, where our DFT code's match a calculation with all the electrons."}, "notes": ["A Bader charge is not an oxidation state: in a salt it's usually smaller, and in an alloy it also counts how the atoms share the space.", "Our own script averages the atoms' charges, and gives any maximum of the density on a bond between two like atoms of a non-metal or metalloid to those atoms.", "The remaining notes are on the crystal's structure and ground state.", "The gap of a halide in r²SCAN+rVV10 is typically 25 to 35% too narrow, by our tests."], "structure": {"cell": {"a": 12.427, "b": 4.182, "c": 8.255, "beta": 104.98}, "sites": [["Y", "2a", 0, 0, 0], ["In", "2d", 0, 0.5, 0.5], ["Br", "4i", 0.1359, 0, 0.3209], ["Br", "4i", 0.3747, 0, 0.0943]], "relaxed_in": "r²SCAN+rVV10", "starting_structure": "a calculated one from the Alexandria database"}, "values": {"mean_charges_e": {"Y": 2.08, "In": 0.75, "Br": -0.71}, "mean_basin_volumes_Å3": {"Y": 14.8, "In": 32.1, "Br": 38.8}}, "ground_state": {"method": "r²SCAN+rVV10", "program": "our DFT code", "energy_above_hull_meV_per_atom": 53, "magnetic_order": "none"}, "notes_on_the_results": {"notes": ["The basins leave out 2% of the cell, where the density is under 0.001 electrons per bohr³."]}, "run_times": {"this_property": ["Our DFT code, r²SCAN+rVV10 single point with Bader charges (6 atoms, 200 k-points): 26 s on 4 vCPUs (Intel Xeon)."]}}